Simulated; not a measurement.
{"formula": "Zr6VTe2", "space_group": "P-62m", "property": "electric field gradients and quadrupole couplings", "method": {"name": "r²SCAN", "program": "dft", "known_error": "In our tests on 74 crystals, none a known magnet or with a U, 83 quadrupole couplings lay typically 10% from the measured ones, but small ones can be far off, and in four salts with nearly degenerate d orbitals Fe's Mössbauer splittings were mostly 1.6 to 3 times too large."}, "notes": ["The gradients are for atoms at rest. Vzz is the tensor's principal value of largest size. A coupling is the size of eQVzz/h, for the isotope's tabulated quadrupole moment Q (Stone, IAEA, INDC(NDS)-0833, 2021). A site's number counts its element's sites in the structure's order.", "Spin–orbit coupling is left out, which can move the gradients at and beside Te. In our tests it moved some heavy elements' by next to nothing, and Bi's in Bi₂Se₃ by over half.", "The gradients are those of the magnetic state, whose order, uneven filling of the orbitals or slight distortion can give a site a gradient or an asymmetry that the structure's symmetry forbids. Where it makes a site's atoms differ, the largest is given. An NQR line leaves out the hyperfine field of that order, which would split it."], "caution": "Some of these results are doubtful; see the notes after them.", "values": {"sites": {"Zr1": {"Vzz_1e21_V_per_m2": -8.84, "asymmetry": 0.66, "isotope": "91Zr", "quadrupole_coupling_size_MHz": 37.6, "highest_NQR_line_MHz": 10.5}, "Zr2": {"Vzz_1e21_V_per_m2": 0.93, "asymmetry": 0.73, "isotope": "91Zr", "quadrupole_coupling_size_MHz": 3.95, "highest_NQR_line_MHz": 1.09}, "V": {"Vzz_1e21_V_per_m2": 0.58, "asymmetry": 0.0, "Vzz_axis": "along c", "isotope": "51V", "quadrupole_coupling_size_MHz": 0.729, "highest_NQR_line_MHz": 0.156}, "Te": {"Vzz_1e21_V_per_m2": -4.67, "asymmetry": 0.0}}}, "structure": {"cell": {"a": 7.776, "c": 3.755}, "sites": [["Zr", "3f", 0.4081, 0, 0], ["Zr", "3g", 0.7554, 0, 0.5], ["V", "1a", 0, 0, 0], ["Te", "2d", "1/3", "2/3", 0.5]], "relaxed_in": "r²SCAN", "starting_structure": "a guess, made by putting other elements into another crystal's structure, and relaxing or resizing it with learned potentials"}, "ground_state": {"method": "r²SCAN", "program": "dft", "energy_above_hull_meV_per_atom": 15, "magnetic_order": "antiferromagnetic"}, "notes_on_the_results": {"notes": ["At V, a coarser mesh of k-points changes the gradient by 15%.", "By Löwdin's projections, V's d orbitals hold 3.97 electrons, and dxy + dx²−y² − (dxz + dyz)/2 − dz² is −0.08, with z along the axis of Vzz. These counts move charge from anions to cations, so they compare only between sites with like neighbours, and to about 0.03 electron. A positive imbalance makes Vzz more positive, but uneven p orbitals, which aren't counted, often outweigh it.", "At Zr1, Zr2 and Te, a coarser mesh of k-points may change the gradient by up to a quarter, or by 0.04 × 10²¹ V/m² where it is small.", "The remaining notes are on the crystal's structure and ground state.", "Only some starts reach its moments, and DFT often gives such a metal moments that the real one lacks, so this one's may not be real."]}, "run_times": {"this_property": ["r²SCAN single point with electric field gradients, 2 runs (18 atoms, spin-polarised): 56 s (7×7×7 k-mesh) and 73 s (576 k-points) on 16 vCPUs (AMD EPYC).", "r²SCAN single point (18 atoms, 7×7×7 k-mesh, spin-polarised): 72 s on 16 vCPUs (AMD EPYC).", "Together these used 54 vCPU-minutes."]}}